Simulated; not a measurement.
{"formula": "YbBr2", "space_group": "Pbcn", "property": "electric field gradients and quadrupole couplings", "method": {"name": "r²SCAN+rVV10", "program": "dft", "known_error": "In our tests on 74 crystals, 83 quadrupole couplings of various elements lay typically 10% from the measured ones, and within 25% four times in five, though small ones can be far off."}, "notes": ["The gradients are for atoms at rest. Vzz is the tensor's principal value of largest size. A coupling is the size of eQVzz/h, for the isotope's tabulated quadrupole moment Q (Stone, IAEA, INDC(NDS)-0833, 2021).", "Spin–orbit coupling is left out, which can move the gradients at and beside Yb. In our tests it moved some heavy elements' by next to nothing, and Bi's in Bi₂Se₃ by over half.", "The remaining notes are on the crystal's structure and ground state.", "A real form can lie above another if it is made at high pressure or temperature. DFT can also misrank two forms, as r²SCAN puts rutile above anatase, and hcp Co above bcc.", "r²SCAN binds trivalent Yb too weakly, by about 0.6 eV for each Yb atom beyond its usual error, and divalent YbCl₂ by 0.4, in our tests against measurement.", "r²SCAN puts ytterbium's filled 4f states too high, so the real gap may be much wider than r²SCAN's.", "With spin–orbit coupling a gap in r²SCAN+rVV10 is usually too narrow, so it needn't be nearer the real one than the gap without."], "structure": {"cell": {"a": 6.518, "b": 8.106, "c": 7.204}, "sites": [["Yb", "4c", 0, 0.1417, 0.25], ["Br", "8d", 0.2476, 0.1112, 0.5781]], "relaxed_in": "r²SCAN+rVV10", "starting_structure": "a calculated one from the Materials Project"}, "values": {"sites": {"Yb": {"Vzz_1e21_V_per_m2": -0.81, "asymmetry": 0.76}, "Br": {"Vzz_1e21_V_per_m2": -10.1, "asymmetry": 0.63, "Vzz_axis": "at 81° to its shortest bond (to Yb)", "isotope": "79Br", "quadrupole_coupling_size_MHz": 75.7, "highest_NQR_line_MHz": 40.2}}}, "ground_state": {"method": "r²SCAN+rVV10", "program": "dft", "energy_above_hull_meV_per_atom": 15, "magnetic_order": "none"}, "notes_on_the_results": {"notes": ["By Löwdin's projections, Br's p orbital along the axis of Vzz holds 1.83 electrons, and the two across it 1.77 each on average. These counts move charge from anions to cations, so they compare only between sites with like neighbours, and to about 0.03 electron. In our tests an imbalance of under 0.2 electron followed the gradient poorly.", "The remaining notes are on the crystal's structure and ground state.", "The crystal lies 15 meV per atom above another structure of this formula, one built by analogy with a form of YbI₂, in space group P-3m1."]}, "run_times": {"this_property": ["r²SCAN+rVV10 single point with electric field gradients (12 atoms, 120 k-points): 30 s on 4 vCPUs (AMD EPYC).", "r²SCAN+rVV10 single point (12 atoms, 120 k-points): 41 s on 4 vCPUs (AMD EPYC).", "Together these used 4.7 vCPU-minutes."]}}